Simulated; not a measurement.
{"formula": "LiPbPuBr6", "space_group": "P-31c", "property": "effective masses", "method": {"name": "r²SCAN+rVV10 without spin–orbit coupling or phonons, as the bare bands' conductivity masses, averaged over each edge's carriers at 300 K", "program": "The DFT code and BoltzTraP2 26.3.1"}, "notes": ["A carrier's mass is the harmonic mean over directions.", "The distance to the next band is the least at one k-point, among the states within 0.1 eV of the edge.", "The masses are averaged over magnetic domains.", "A density-of-states mass is that of one band with both spins which would hold as many carriers.", "The moments are held in their order, which a real crystal may have lost at 300 K. Another order, even of nearly the same energy, can halve or double a heavy mass.", "Values are capped at 50 mₑ. A heavier mass is only rough, and the interpolation's noise can make it far too light.", "In reality an actinide's 5f bands are much changed by spin–orbit coupling and by correlation, which are left out, so the figures for any edge that is made of them are only a rough guide.", "Coordinates of k are in the reciprocal axes of the conventional cell.", "The remaining notes are on the crystal's structure and ground state.", "A partly filled 5f shell has several states in r²SCAN, and a calculation can end in one that is up to 0.1 eV per atom above the lowest, with another gap and another ranking of the magnetic orders.", "r²SCAN puts the filled 5f levels of plutonium too high and the empty ones too low, so the real gap may be much wider than r²SCAN's, as it was by 1.5 to 2 eV in our tests of three dioxides.", "With spin–orbit coupling a gap in r²SCAN+rVV10 is usually too narrow, so it needn't be nearer the real one than the gap without.", "r²SCAN+rVV10 can choose the wrong magnetic order, or give one to a crystal that really has none."], "caution": "Some of these results are doubtful; see the notes after them.", "structure": {"cell": {"a": 7.131, "c": 13.001}, "sites": [["Li", "2c", "1/3", "2/3", 0.25], ["Pb", "2b", 0, 0, 0], ["Pu", "2d", "2/3", "1/3", 0.25], ["Br", "12i", 0.0153, 0.3609, 0.1281]], "relaxed_in": "r²SCAN+rVV10", "starting_structure": "a calculated one from the Alexandria database"}, "values": {"electron_mass_mₑ": 27, "electron_masses_by_direction_mₑ": {"in the ab plane": 24, "along c": 34}, "electron_density_of_states_mass_mₑ": 10, "effective_density_of_conduction_states_at_300_K_per_cm3": 7.9e+20, "conduction_bottom_at": "M", "distance_to_the_next_conduction_band_of_its_spin_eV": 0.0, "distance_to_the_conduction_bottom_of_the_other_spin_eV": 1.55, "hole_mass_mₑ": "over 50", "hole_masses_by_direction_mₑ": {"in the ab plane": "over 50", "along c": "over 50"}, "hole_density_of_states_mass_mₑ": 23, "effective_density_of_valence_states_at_300_K_per_cm3": 2.8e+21, "valence_top_at": "L", "distance_to_the_next_valence_band_of_its_spin_eV": 0.0, "distance_to_the_valence_top_of_the_other_spin_eV": 1.15}, "ground_state": {"method": "r²SCAN+rVV10", "program": "dft", "energy_above_hull_meV_per_atom": 37, "magnetic_order": "ferromagnetic", "kind_of_order_is_decided_in_this_method": false}, "notes_on_the_results": {"notes": ["The valence band comes within 0.02 eV of its top at M too.", "Holes, whose edge lies at L: 2000 mₑ in the ab plane and 2800 along c, with a harmonic mean of 2200. Their band comes within 0.02 eV of that edge at M, where the gap counts as direct. Their density-of-states mass, that of one band with both spins which would hold as many carriers as all their valleys do, is 23.4 mₑ. Two bands of one spin meet at the edge, to within 5 meV. The other spin's edge lies about 1.15 eV lower.", "HSE06 puts the valence top near k = (0.33, 0, 0), so the holes' masses may differ from these.", "The gap of these bands, 1.06 eV, is well under HSE06's, 3.29, so their edges may be other states than the real ones, or have other shapes.", "The interpolation failed our checks on a uniform k-mesh of 108 points, so these masses are from one of 256, with any finer points near the band edges.", "The remaining notes are on the crystal's structure and ground state.", "The ground state's moments on plutonium are the spins alone, without the orbital moments that spin–orbit coupling brings. The real moments on plutonium, and their order, may be quite different, or they may vanish.", "The magnetic order is undecided, since the lowest states are too close to rank with confidence. The spins lie 7.1 Å or more apart and hardly couple, so they would be paramagnetic at all but the lowest temperatures.", "A distortion to a lower symmetry strains the crystal by up to 0.5%, which is averaged out in the structure that is given."], "on_the_method": {"known_error": "We have no test on magnets or on bands as narrow as its electrons' and holes', whose masses depend strongly on the functional, and whose real carriers often hop as small polarons."}}, "run_times": {"this_property": ["r²SCAN+rVV10 single point with band energies, 11 runs (18 atoms, 75 k-points, spin-polarised): from 61 s (bands at 65 k-points) to 8.8 min (bands at 278 k-points) on 16 vCPUs, summing to 50 min.", "BoltzTraP2, band interpolation and Boltzmann transport, 2 runs (18 atoms, 10 bands): 3 s (63 irreducible k-points) and 5 s (364 irreducible k-points) on 4 vCPUs (AMD EPYC).", "Together these used 13 vCPU-hours."]}}